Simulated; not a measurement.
{"formula": "MgGeO3", "space_group": "C2/c", "property": "infrared spectrum", "method": {"name": "r²SCAN, from the harmonic vibrations at Γ and the Born charges", "program": "dft", "known_error": "In our tests of r²SCAN on 200 measured infrared and Raman lines of 41 crystals, half of the frequencies were within 1.6% and nine in ten within 7%, soft ones worst, but no intensity was compared with a measurement."}, "notes": ["By symmetry, the optical modes are 14Ag + 16Bg, seen in Raman spectra alone; and 13Au + 14Bu, seen in infrared spectra alone.", "The lines are at their harmonic, transverse frequencies. Stability away from Γ wasn't calculated. Only some are described one by one, mostly the strongest. Intensities are areas, averaged over directions and for a mole of the formula as it's written. A relative one has the largest as 100, and is null where symmetry forbids the line. Brackets give the direction of the field that is absorbed. Only the main shares of the kinetic energy are given. A line with no motion named may still stretch bonds.", "The remaining notes are on the crystal's structure and ground state.", "The gap in r²SCAN is typically 20 to 30% too narrow, by our tests."], "caution": "Some of these results are doubtful; see the notes after them.", "structure": {"cell": {"a": 9.603, "b": 8.932, "c": 5.162, "beta": 100.84}, "sites": [["Mg", "4e", 0, 0.0925, 0.25], ["Mg", "4e", 0, 0.7304, 0.25], ["Ge", "8f", 0.1997, 0.4052, 0.29], ["O", "8f", 0.116, 0.0904, 0.6309], ["O", "8f", 0.1172, 0.2566, 0.1182], ["O", "8f", 0.1389, 0.4302, 0.5982]], "relaxed_in": "r²SCAN", "starting_structure": "a measured one from the Crystallography Open Database"}, "values": {"infrared_active_lines": 27, "strongest_line_cm-1": 752, "its_intensity_km_per_mol": 439, "total_intensity_km_per_mol": 2910, "highest_polar_longitudinal_frequency_cm-1": 900, "lines": [{"frequency_cm-1": 120, "symmetry": "Bg", "relative_intensity": null, "raman_active": true, "kinetic_energy": "Ge 69%, O 21%"}, {"frequency_cm-1": 275, "symmetry": "Bu (⊥ b)", "relative_intensity": 50, "raman_active": false, "kinetic_energy": "O 74%, Mg 19%"}, {"frequency_cm-1": 394, "symmetry": "Au (∥ b)", "relative_intensity": 85, "raman_active": false, "kinetic_energy": "O 75%, Mg 18%"}, {"frequency_cm-1": 412, "symmetry": "Bu (⊥ b)", "relative_intensity": 82, "raman_active": false, "kinetic_energy": "O 58%, Mg 40%"}, {"frequency_cm-1": 469, "symmetry": "Bu (⊥ b)", "relative_intensity": 35, "raman_active": false, "kinetic_energy": "O 54%, Mg 38%"}, {"frequency_cm-1": 550, "symmetry": "Bu (⊥ b)", "relative_intensity": 49, "raman_active": false, "kinetic_energy": "O 78%, Ge 19%", "motion": "stretches Ge–O"}, {"frequency_cm-1": 689, "symmetry": "Bu (⊥ b)", "relative_intensity": 56, "raman_active": false, "kinetic_energy": "O 92%", "motion": "stretches Ge–O"}, {"frequency_cm-1": 725, "symmetry": "Au (∥ b)", "relative_intensity": 40, "raman_active": false, "kinetic_energy": "O 89%", "motion": "stretches Ge–O"}, {"frequency_cm-1": 752, "symmetry": "Bu (⊥ b)", "relative_intensity": 100, "raman_active": false, "kinetic_energy": "O 84%, Ge 16%", "motion": "stretches Ge–O"}, {"frequency_cm-1": 858, "symmetry": "Au (∥ b)", "relative_intensity": 29, "raman_active": false, "kinetic_energy": "O 84%, Ge 16%", "motion": "stretches Ge–O"}], "all_absorbing_lines_cm-1": [191, 203, 204, 225, 252, 275, 275, 285, 296, 332, 340, 345, 380, 394, 412, 417, 428, 469, 475, 550, 599, 689, 725, 752, 787, 852, 858], "their_relative_intensities": [0, 5, 0, 11, 14, 1, 50, 0, 5, 4, 10, 4, 15, 85, 82, 16, 21, 35, 2, 49, 8, 56, 40, 100, 1, 19, 29]}, "ground_state": {"method": "r²SCAN", "program": "dft", "energy_above_hull_meV_per_atom": 0, "magnetic_order": "none"}, "notes_on_the_results": {"notes": ["The second strongest line, at 394 cm⁻¹, is 85% as strong as the strongest, so a small error could make them change places.", "The Born charges, as means over directions and each element's atoms, are 2.22 for Mg, 3.19 for Ge and −1.80 for O."]}, "run_times": {"this_property": ["r²SCAN DFPT Γ-point phonons, permittivity and Born charges with their ground state (20 atoms, 48 k-points, 96-point k-mesh for the field's response in a reduced basis): 7.3 min on 16 vCPUs (Intel Xeon)."]}}